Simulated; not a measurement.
{"formula": "Ba3SrTa2O9", "space_group": "P-3m1", "property": "electric field gradients and quadrupole couplings", "method": {"name": "r²SCAN", "program": "dft", "known_error": "In our tests on 74 crystals, 83 quadrupole couplings of various elements lay typically 10% from the measured ones, and within 25% four times in five, though small ones can be far off."}, "notes": ["The gradients are for atoms at rest. Vzz is the tensor's principal value of largest size. A coupling is the size of eQVzz/h, for the isotope's tabulated quadrupole moment Q (Stone, IAEA, INDC(NDS)-0833, 2021). A site's number counts its element's sites in the structure's order.", "Spin–orbit coupling is left out, which can move the gradients at and beside Ta. In our tests it moved some heavy elements' by next to nothing, and Bi's in Bi₂Se₃ by over half.", "The remaining notes are on the crystal's structure and ground state.", "In a wide-gap oxide of Ti, V, Nb, Ta, Mo or W, the gap in r²SCAN is typically 0 to 15% below the measured edge of absorption, by our tests.", "With spin–orbit coupling a gap in r²SCAN is usually too narrow, so it needn't be nearer the real one than the gap without."], "structure": {"cell": {"a": 5.962, "c": 7.572}, "sites": [["Ba", "1a", 0, 0, 0], ["Ba", "2d", "1/3", "2/3", 0.3107], ["Sr", "1b", 0, 0, 0.5], ["Ta", "2d", "1/3", "2/3", 0.8354], ["O", "3e", 0.5, 0, 0], ["O", "6i", 0.1781, 0.8219, 0.7001]], "relaxed_in": "r²SCAN", "starting_structure": "a calculated one from the Materials Project"}, "values": {"sites": {"Ba1": {"Vzz_1e21_V_per_m2": -0.24, "asymmetry": 0.0, "isotope": "137Ba", "quadrupole_coupling_size_MHz": 1.37, "highest_NQR_line_MHz": 0.683}, "Ba2": {"Vzz_1e21_V_per_m2": 4.2, "asymmetry": 0.0, "isotope": "137Ba", "quadrupole_coupling_size_MHz": 24.0, "highest_NQR_line_MHz": 12.0}, "Sr": {"Vzz_1e21_V_per_m2": -7.93, "asymmetry": 0.0, "isotope": "87Sr", "quadrupole_coupling_size_MHz": 58.5, "highest_NQR_line_MHz": 9.75}, "Ta": {"Vzz_1e21_V_per_m2": 7.82, "asymmetry": 0.0, "isotope": "181Ta", "quadrupole_coupling_size_MHz": 599, "highest_NQR_line_MHz": 128}, "O1": {"Vzz_1e21_V_per_m2": 2.44, "asymmetry": 0.24, "Vzz_axis": "at 29° to its shortest bond (to Ta)", "isotope": "17O", "quadrupole_coupling_size_MHz": 1.51, "highest_NQR_line_MHz": 0.449}, "O2": {"Vzz_1e21_V_per_m2": -2.0, "asymmetry": 0.1, "Vzz_axis": "towards a neighbouring Ta", "isotope": "17O", "quadrupole_coupling_size_MHz": 1.24, "highest_NQR_line_MHz": 0.37}}}, "ground_state": {"method": "r²SCAN", "program": "dft", "energy_above_hull_meV_per_atom": 0, "magnetic_order": "none"}, "notes_on_the_results": {"notes": ["By Löwdin's projections, O1's p orbital along the axis of Vzz holds 1.64 electrons, and the two across it 1.69 each on average; O2's p orbital along the axis of Vzz holds 1.65 electrons, and the two across it 1.65 each on average. These counts move charge from anions to cations, so they compare only between sites with like neighbours, and to about 0.03 electron. So small an imbalance says little about the gradient."]}, "run_times": {"this_property": ["r²SCAN single point with electric field gradients (15 atoms, 240 k-points): 7 s on 4 vCPUs (AMD EPYC).", "r²SCAN single point (15 atoms, 240 k-points): 10 s on 4 vCPUs (AMD EPYC).", "Together these used 68 vCPU-seconds."]}}